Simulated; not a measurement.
{"formula": "Y2SiO4S", "space_group": "Pbcm", "property": "surface energy and band edges", "of": {"face": "(0 1 0)", "termination": "Y, with 2 O at 0.27 Å beneath it as cut"}, "method": {"name": "r²SCAN on a slab, with HSE06 for the band edges that are marked so", "program": "dft", "known_error": "In our tests on ten faces, ionisation energies were on average 0.4 eV off in HSE06 and 0.8 in r²SCAN, and up to 1.1 and 1.7 too low (MgO), and seven faces' affinities 0.3 and 0.4 eV off on average, and up to 0.9 and 1.2; the surface energy is untested."}, "notes": ["The band edges are the crystal's own, and leave out the face's states in the gap.", "The cut breaks 12.4 Y–O (2.31 to 2.39 Å) and 3.1 Y–S (2.71 Å) bonds per nm², for the two new faces together.", "The slab is bare and stoichiometric. A learned potential (PET-OMat) chose its cut and starting positions, from which r²SCAN relaxed it, with its middle held. A reconstruction may have been missed.", "The remaining notes are on the crystal's structure and ground state.", "The gap in r²SCAN is typically 20 to 30% too narrow, by our tests."], "caution": "Some of these results are doubtful; see the notes after them.", "structure": {"cell": {"a": 6.061, "b": 6.916, "c": 10.669}, "sites": [["Y", "4c", 0.1141, 0.25, 0], ["Y", "4d", 0.348, 0.529, 0.25], ["Si", "4c", 0.6192, 0.25, 0], ["O", "8e", 0.2184, 0.5679, 0.0289], ["O", "8e", 0.4575, 0.2383, 0.6218], ["S", "4d", 0.0353, 0.8278, 0.25]], "relaxed_in": "r²SCAN", "starting_structure": "a guess, made by putting other elements into another crystal's structure, and relaxing or resizing it with learned potentials", "slab": {"atoms": 96, "thickness_A": 20.7, "surface_cell": {"a": 6.06, "b": 10.67, "gamma": 90.0}}}, "values": {"surface_energy_J_per_m2": 1.05, "ionisation_energy_eV": 4.51, "electron_affinity_eV": 1.48, "ionisation_energy_hse06_eV": 4.86, "electron_affinity_hse06_eV": 1.16, "gap_at_face_eV": 2.43, "empty_surface_states_below_conduction_bottom_eV": 0.59, "tensile_surface_stress_averaged_over_directions_N_per_m": -2.6, "outer_atoms_move_out_from_slab_middle_A": {"Y": -0.54}}, "ground_state": {"method": "r²SCAN", "program": "dft", "energy_above_hull_meV_per_atom": 0, "magnetic_order": "none"}, "notes_on_the_results": {"notes": ["Relaxing moves S atoms by up to 1.4 Å, so the values are of a face that has rearranged, and may no longer end as it was cut.", "The surface stress isn't converged with thickness: a thinner slab gives -2.0 N/m."]}, "run_times": {"this_property": ["The learned potential PET-OMat, first guess at the structure, which DFT may not use (32 atoms): 12 s on 4 vCPUs (AMD EPYC).", "The learned potential PET-OMat, screening and relaxations of candidate slabs, 3 runs (at most 128 atoms): from 5.5 min (1 face) to 12 min (12 faces) on 16 vCPUs (Intel Xeon), summing to 24 min.", "r²SCAN relaxation in a fixed cell, 5 runs (6 k-points, cell with vacuum): from 38 s (64 atoms, 8 steps) to 76 s (96 atoms, 8 steps) on 16 vCPUs (Intel Xeon), summing to 4.6 min.", "r²SCAN single point, 7 runs (cell with vacuum): from 7 s (64 atoms, 6 k-points) to 83 s (96 atoms, 8 k-points) on 16 vCPUs, summing to 4.2 min.", "r²SCAN single point, 3 runs (32 atoms): from 30 s (24 k-points) to 43 s (40 k-points) on 4 vCPUs (Intel Xeon), summing to 1.9 min.", "r²SCAN single point with band energies, 2 runs (96 atoms, 8 k-points, cell with vacuum): 86 s (bands at 14 k-points) and 88 s (bands at 17 k-points) on 16 vCPUs (Intel Xeon).", "r²SCAN single point with band energies, 2 runs (32 atoms, 18 k-points, bands at 1 k-point): 18 to 19 s each on 4 vCPUs (Intel Xeon).", "HSE06 single point with band energies (32 atoms, 18 k-points, bands at 3 k-points): 35 s on 16 vCPUs (Intel Xeon).", "HSE06 single point, 2 runs (64 atoms, cell with vacuum): 39 s (4 k-points) and 71 s (2 k-points) on 16 vCPUs.", "Together these used 10 vCPU-hours.", "These runs were for 3 cuts of its faces together."]}}